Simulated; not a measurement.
{"formula": "Rb4La3UTe8", "space_group": "R-3m", "property": "band gap", "method": {"name": "HSE06, without phonons or spin–orbit coupling", "program": "dft", "known_error": "We have no test on such magnets, and in our tests on four magnetic dioxides of actinides HSE06 missed the measured gap by 0.3 eV on average."}, "notes": ["Whether the gap is direct is left open, since the calculated cell is nearly 4 copies of a smaller one, whose bands it folds together.", "Spin–orbit coupling, which is left out, splits a partly filled f shell, and may change this gap markedly.", "The remaining notes are on the crystal's structure and ground state.", "A partly filled 5f shell has several states in r²SCAN, and a calculation can end in one that is up to 0.1 eV per atom above the lowest, with another gap and another ranking of the magnetic orders.", "The ground state's moments on uranium are the spins alone, without the orbital moments that spin–orbit coupling brings. The real moments on uranium, and their order, may be quite different, or they may vanish.", "r²SCAN+rVV10 can choose the wrong magnetic order, or give one to a crystal that really has none."], "caution": "Some of these results are doubtful; see the notes after them.", "values": {"band_gap_eV": 1.4, "gap_type": null, "least_direct_gap_eV": null, "band_gap_with_spin_orbit_eV": null}, "structure": {"cell": {"a": 9.384, "c": 25.26}, "sites": [["Rb", "3a", 0, 0, 0], ["Rb", "9e", 0.5, 0, 0], ["La", "9d", 0.5, 0, 0.5], ["U", "3b", 0, 0, 0.5], ["Te", "6c", 0, 0, 0.2369], ["Te", "18h", 0.1649, 0.8351, 0.5697]], "relaxed_in": "r²SCAN+rVV10", "starting_structure": "a calculated one from the Alexandria database"}, "ground_state": {"method": "r²SCAN+rVV10", "program": "dft", "energy_above_hull_meV_per_atom": 0, "band_gap_eV": 0.52, "band_gap_with_spin_orbit_eV": 0.35, "magnetic_order": "ferromagnetic", "kind_of_order_is_decided_in_this_method": false}, "notes_on_the_results": {"notes": ["HSE06's state is the lower of two that were found with the d or f orbitals filled differently, by 2 meV per atom.", "HSE06 with spin–orbit coupling isn't set up here for magnets. The change that the coupling makes in r²SCAN+rVV10 would leave a gap of 1.23 eV, but what it does to this partly filled shell there needn't hold in HSE06.", "The remaining notes are on the crystal's structure and ground state.", "The magnetic order is undecided, since the lowest states are too close to rank with confidence.", "The gap depends on the order: in r²SCAN+rVV10 and on the same k-points, another state, with opposed spins and no net moment, has a gap that is 0.05 eV wider."]}, "run_times": {"this_property": ["HSE06 single point with band energies (16 atoms, 16 k-points, bands at 2 k-points, spin-polarised): 5.5 min on 16 vCPUs (AMD EPYC).", "HSE06 single point with band energies (16 atoms, 16 k-points, bands at 2 k-points, spin-polarised): 6.0 min on 32 vCPUs (Intel Xeon).", "PBEsol+U single point, 2 runs (16 atoms, 9 k-points, spin-polarised): 32 to 80 s each on 4 vCPUs (Intel Xeon).", "PBEsol+U search for the lowest filling of the orbitals (16 atoms, 9 k-points, spin-polarised, light settings): 14 min on 4 vCPUs (Intel Xeon).", "Together these used 5.7 vCPU-hours."]}}